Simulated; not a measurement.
{"formula": "Hf4C2BiSe", "space_group": "P-6m2", "property": "electric field gradients and quadrupole couplings", "method": {"name": "r²SCAN", "program": "dft", "known_error": "In our tests on 74 crystals, 83 quadrupole couplings of various elements lay typically 10% from the measured ones, and within 25% four times in five, though small ones can be far off."}, "notes": ["The gradients are for atoms at rest. Vzz is the tensor's principal value of largest size. A coupling is the size of eQVzz/h, for the isotope's tabulated quadrupole moment Q (Stone, IAEA, INDC(NDS)-0833, 2021, and for Bi arXiv:2503.19488). A site's number counts its element's sites in the structure's order. The gradients are calculated with harder PAW data than usual, which can change the gradients at elements other than Bi by about a tenth.", "Spin–orbit coupling is left out, which can move the gradients at and beside Hf and Bi. In our tests it moved some heavy elements' by next to nothing, and Bi's in Bi₂Se₃ by over half."], "caution": "Some of these results are doubtful; see the notes after them.", "values": {"sites": {"Hf1": {"Vzz_1e21_V_per_m2": 5.67, "asymmetry": 0.0, "isotope": "177Hf", "quadrupole_coupling_size_MHz": 462, "highest_NQR_line_MHz": 99.0}, "Hf2": {"Vzz_1e21_V_per_m2": 8.38, "asymmetry": 0.0, "isotope": "177Hf", "quadrupole_coupling_size_MHz": 683, "highest_NQR_line_MHz": 146}, "C": {"Vzz_1e21_V_per_m2": 0.18, "asymmetry": 0.0}, "Bi": {"Vzz_1e21_V_per_m2": -41.3, "asymmetry": 0.0, "Vzz_axis": "along c", "isotope": "209Bi", "quadrupole_coupling_size_MHz": 422, "highest_NQR_line_MHz": 70.3}, "Se": {"Vzz_1e21_V_per_m2": 8.87, "asymmetry": 0.0}}}, "structure": {"cell": {"a": 3.44, "c": 13.268}, "sites": [["Hf", "2g", 0, 0, 0.3544], ["Hf", "2h", "1/3", "2/3", 0.1782], ["C", "2i", "2/3", "1/3", 0.2663], ["Bi", "1a", 0, 0, 0], ["Se", "1d", "1/3", "2/3", 0.5]], "relaxed_in": "r²SCAN", "starting_structure": "a calculated one from the Open Quantum Materials Database"}, "ground_state": {"method": "r²SCAN", "program": "dft", "energy_above_hull_meV_per_atom": 14, "magnetic_order": "none"}, "notes_on_the_results": {"notes": ["By Löwdin's projections, Bi's p orbital along the axis of Vzz holds 1.31 electrons, and the two across it 1.11 each on average. These counts move charge from anions to cations, so they compare only between sites with like neighbours, and to about 0.03 electron. In our tests an imbalance of under 0.2 electron followed the gradient poorly.", "At Hf1, Hf2, C and Se, a coarser mesh of k-points may change the gradient by up to a quarter, or by 0.04 × 10²¹ V/m² where it is small."]}, "run_times": {"this_property": ["r²SCAN single point with electric field gradients (8 atoms, 4,032 k-points, 800 eV cutoff): 71 s on 16 vCPUs (AMD EPYC).", "r²SCAN single point with electric field gradients (8 atoms, 1,805 k-points, 800 eV cutoff): 3.3 min on 4 vCPUs (AMD EPYC).", "r²SCAN single point (8 atoms, 784 k-points): 81 s on 4 vCPUs (AMD EPYC).", "Together these used 38 vCPU-minutes."]}}